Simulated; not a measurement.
{"formula": "Cu2NiPSe4", "space_group": "P1", "property": "magnetic ground state among collinear orders", "method": {"name": "r²SCAN", "program": "dft", "known_error": "On metals of V to Ni other than oxides and halides in our tests, it told rightly whether a magnet has a net moment or is an antiferromagnet in 82 of 96, made strong magnets' net moments 14% too large on average, and gave moments to 13 of 22 that have no magnetic order. Its competing phases and elements may have used any of our builds. Put on one zero, their energies agreed within 0.13 meV per atom in nine of ten, but about one magnetic run in fifty ended in another state."}, "notes": ["The moments are spins alone, and a site's is that within a sphere whose radius is about 0.4 of its atom's shortest bond.", "A label such as Se3 counts that element's sites, in the structure's order.", "Plain r²SCAN's moments in the antiferromagnetic metals that we tested were about right where the measured ones are large, but 1 to 2 μB too high where those are about 2 μB or less. Plain r²SCAN also gives moments, small or large, to many metals that have no magnetic order."], "caution": "Some of these results are doubtful; see the notes after them.", "structure": {"cell": {"a": 5.399, "b": 5.515, "c": 6.553, "alpha": 113.6, "beta": 112.3, "gamma": 91.37}, "sites": [["Cu", "1a", 0, 0, 0], ["Cu", "1a", 0.2673, 0.7382, 0.4962], ["Ni", "1a", 0.7788, 0.2518, 0.4902], ["P", "1a", 0.5119, 0.4909, 0.9921], ["Se", "1a", 0.1384, 0.6132, 0.7545], ["Se", "1a", 0.397, 0.366, 0.2422], ["Se", "1a", 0.6342, 0.1256, 0.7359], ["Se", "1a", 0.8777, 0.8563, 0.255]], "relaxed_in": "r²SCAN", "starting_structure": "a calculated one from the Alexandria database"}, "values": {"magnetic_order": "antiferromagnetic", "kind_of_order_is_decided_in_this_method": true, "net_moment_μB_per_formula_unit": 0.0, "site_moments_μB": {"Ni": [0.77, -0.77], "Se3": [0.03, -0.03]}, "list_of_orders": [{"order": "parallel spins", "energy_meV_per_magnetic_atom": 0}, {"order": "spins opposed in none of the Ni–Ni pairs at 5.43 Å and all at 6.68 Å (0.6 μB on Ni)", "energy_meV_per_magnetic_atom": 12.3}, {"order": "spins opposed in half of the Ni–Ni pairs at 5.43 Å and 1/4 at 6.68 Å (0.6 μB on Ni)", "energy_meV_per_magnetic_atom": 15.3}, {"order": "the ground state's order (spins opposed in half of the Ni–Ni pairs at 5.43 Å and half at 6.68 Å)", "energy_meV_per_magnetic_atom": 17.1}, {"order": "spins opposed in all of the Ni–Ni pairs at 5.43 Å and half at 6.68 Å (0.6 μB on Ni)", "energy_meV_per_magnetic_atom": 21}]}, "ground_state": {"method": "r²SCAN", "program": "dft", "energy_above_hull_meV_per_atom": 107}, "notes_on_the_results": {"notes": ["By their coarse meshes of k-points, the list's energies can be several meV off.", "The crystal's relaxation began in space group I-4 with 8 atoms in the primitive cell, and didn't keep that symmetry.", "Spins are parallel out to 5.40 Å, and opposed in all of the Ni–Ni pairs at 5.52 Å and in all at 6.55 Å. The spins form alternating (0 1 −1) layers, 4.9 Å apart.", "This is the lowest state found from eight collinear starts. The list's distances and energies, per Ni, are from rougher runs with fewer k-points, on the structure to which parallel spins first relaxed. With the two compared states relaxed and with the full k-points, this state lies 6.2 meV per Ni below parallel spins. The list leaves out the state without moments, which lies at +41.", "This order ends lower than in the list, after a relaxation that strains the crystal by up to 2.4% and shifts atoms by up to 0.12 Å.", "Parallel spins gain 16.2 meV per Ni on leaving the crystal's symmetry, under which the electrons share a degenerate level's orbitals equally. That comes from filling some of those orbitals rather than others, together with the distortion, and mostly from the filling if the atoms hardly move. The comparison of the orders allows for it.", "The ground state's bands, in r²SCAN, touch or overlap only slightly, and that functional can close a real gap."]}}